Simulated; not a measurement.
{"formula": "La12AlSi5", "space_group": "Immm", "property": "magnetic ground state among collinear orders", "method": {"name": "r²SCAN", "program": "dft", "known_error": "On metals with no moment on V to Ni or in an f shell in our tests, it told rightly whether a magnet has a net moment or is an antiferromagnet in 4 of 7, gave moments to 7 of 18 that have no magnetic order, and made weak magnets' moments several times too large. Its competing phases and elements may have used any of our builds. Put on one zero, their energies agreed within 0.13 meV per atom in nine of ten, but about one magnetic run in fifty ended in another state."}, "structure": {"cell": {"a": 9.932, "b": 10.327, "c": 10.666}, "sites": [["La", "8l", 0, 0.1983, 0.2607], ["La", "8m", 0.289, 0, 0.178], ["La", "8n", 0.2358, 0.3225, 0], ["Al", "2a", 0, 0, 0], ["Si", "2c", 0.5, 0.5, 0], ["Si", "4h", 0, 0.3806, 0.5], ["Si", "4j", 0.5, 0, 0.3887]], "relaxed_in": "r²SCAN", "starting_structure": "a calculated one from the Alexandria database"}, "values": {"magnetic_order": "none", "kind_of_order_is_decided_in_this_method": true, "net_moment_μB_per_formula_unit": 0.0}, "ground_state": {"method": "r²SCAN", "program": "dft", "energy_above_hull_meV_per_atom": 34}, "notes_on_the_results": {"notes": ["No lower state came from starting with parallel or opposed spins. The first, coarse run had moments, which died in the relaxation."]}}